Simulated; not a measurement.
{"formula": "PtF3", "space_group": "R-3", "property": "magnetic ordering temperature, exchange couplings and magnons", "method": {"name": "r²SCAN fit to collinear orders' energies, with a classical Monte Carlo", "program": "The DFT code and UppASD 6.0.2", "known_error": "On insulators in our tests, it came within a quarter of the measured ordering temperature for 8 of 17, and was mostly too high."}, "notes": ["The couplings are from the energies of collinear orders, with the relaxed crystal held. 18 runs were made, in cells of up to 32 atoms. The k-meshes have 24 to 49 points.", "The Curie–Weiss temperature is much rougher than an ordering temperature, and can have the wrong sign where couplings compete.", "A coupling's neighbours are the number of such pairs that an atom of its first site has, on average.", "With the same couplings, quantum spins S would have mean-field and Curie–Weiss temperatures (S + 1)/S times as large as these classical ones.", "An element's sites are numbered as they come in the structure.", "The values leave out spin–orbit coupling.", "The remaining notes are on the crystal's structure and ground state.", "With spin–orbit coupling a gap in r²SCAN is usually too narrow, so it needn't be nearer the real one than the gap without.", "The magnetic orders were compared without spin–orbit coupling, which is strong on Pt, and can change which is lowest.", "r²SCAN can choose the wrong magnetic order, or give one to a crystal that really has none."], "caution": "The crystal's structure or ground state is in some doubt; see the notes after the results.", "values": {"curie_temperature_K": 48, "mean_field_temperature_K": 56, "curie_weiss_temperature_K": 56, "model_keeps_the_order": true, "magnon_bandwidth_meV": 25, "spin_wave_stiffness_meV_Å2": 97, "exchange_stiffness_pJ_per_m": 0.73, "mean_spins_with_what_they_induce_μB": {"Pt1": 2.0}, "chief_couplings": [{"pair": "Pt1–Pt1", "distance_Å": 5.06, "neighbours": 6, "J_meV": 0.38}, {"pair": "Pt1–Pt1", "distance_Å": 5.64, "neighbours": 6, "J_meV": 1.04}, {"pair": "Pt1–Pt1", "distance_Å": 7.58, "neighbours": 6, "J_meV": 1.02}]}, "measured": ["Measured: Curie temperature 16 K (LiSbF6 type, magnetization).", "Measured: Curie-Weiss temperature 18 K (LiSbF6 type)."], "structure": {"cell": {"a": 5.057, "c": 14.492}, "sites": [["Pt", "3a", 0, 0, 0], ["Pt", "3b", 0, 0, 0.5], ["F", "18f", 0.0237, 0.347, 0.2458]], "relaxed_in": "r²SCAN", "starting_structure": "a calculated one from the Open Quantum Materials Database"}, "ground_state": {"method": "r²SCAN", "program": "dft", "energy_above_hull_meV_per_atom": 26, "magnetic_order": "ferromagnetic"}, "notes_on_the_results": {"notes": ["They are fitted to E = −Σ J e·e over pairs of unit vectors, so a positive J favours parallel spins. There are 6 couplings, out to 9.1 Å, which take in those of longer bonds. Of the couplings, 3 are too small to tell from none, and taken as none. The fit misses the energies by 0.12 meV per spin, where those energies span 12 meV per spin.", "All of one atom's couplings add up to: Pt1 +14.6 meV.", "In the model this order is stable against every small turn, so no spiral, canting or other order lies lower.", "The magnons are from linear spin-wave theory without anisotropy. Their stiffness is the geometric mean of three principal values that run from 80 to 140 meV Å².", "The remaining notes are on the crystal's structure and ground state.", "Without a U, the gap in r²SCAN of a compound with moments on an open d shell can be several times too narrow."]}, "run_times": {"this_property": ["r²SCAN single point, 2 runs (16 atoms, 49 k-points, spin-polarised): 12 s each on 4 vCPUs (Intel Xeon).", "r²SCAN single point, 16 runs (spin-polarised): from 4 s (16 atoms, 48 k-points) to 12 s (32 atoms, 24 k-points) on 16 vCPUs (AMD EPYC), summing to 2.1 min.", "UppASD, classical Heisenberg Monte Carlo temperature scan with the model's ground state and spin waves (1 spin and 9 couplings per cell, supercells of some thousands of spins): 28 s on 16 vCPUs (AMD EPYC).", "Together these used 43 vCPU-minutes."]}}